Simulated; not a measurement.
{"formula": "Na2In2GeSe6", "space_group": "Cc", "property": "band gap under pressure", "method": {"name": "r²SCAN+rVV10, from cells of slightly less and more volume with the shape and atoms relaxed, at 0 K", "program": "dft", "known_error": "In our tests of r²SCAN on nine mostly stiff crystals without moments, the gap's dE/d ln V was on average 1.0 eV from the measured one and its dE/dP 7 meV per GPa, though a soft crystal's error per GPa can be many times that."}, "notes": ["The remaining notes are on the crystal's structure and ground state.", "The gap in r²SCAN+rVV10 is typically 20 to 30% too narrow, by our tests."], "values": {"gap_slope_with_pressure_meV_per_GPa": -69.7, "gap_slope_with_log_volume_eV": 1.48, "least_direct_gap_slope_with_log_volume_eV": 1.39, "hydrostatic_bulk_modulus_GPa": 21.2}, "structure": {"cell": {"a": 12.725, "b": 8.096, "c": 12.822, "beta": 108.9}, "sites": [["Na", "4a", 0, 0.0763, 0], ["Na", "4a", 0.2184, 0.3052, 0.67], ["In", "4a", 0.0364, 0.4209, 0.3135], ["In", "4a", 0.3513, 0.0644, 0.0087], ["Ge", "4a", 0.2903, 0.226, 0.2551], ["Se", "4a", 0.0185, 0.2758, 0.4854], ["Se", "4a", 0.2103, 0.0038, 0.8112], ["Se", "4a", 0.213, 0.2578, 0.0636], ["Se", "4a", 0.25, 0.4603, 0.3461], ["Se", "4a", 0.4143, 0.2005, 0.6268], ["Se", "4a", 0.4847, 0.235, 0.2999]], "relaxed_in": "r²SCAN+rVV10", "starting_structure": "a measured one from the Crystallography Open Database"}, "ground_state": {"method": "r²SCAN+rVV10", "program": "dft", "energy_above_hull_meV_per_atom": 0, "band_gap_eV": 1.82, "magnetic_order": "none"}, "notes_on_the_results": {"notes": ["With 2% less and more volume (steps of 0.02 in ln V), and the shape and atoms relaxed, the pressure changes by +0.44 and −0.41 GPa, which is a bulk modulus of 21.2 GPa. Each 1% of volume changes a by 0.00%, b by 0.67% and c by 0.26%, and the angles too.", "The r²SCAN+rVV10 gap changes by −30 meV when squeezed and by +29 meV when stretched, so dE/d ln V is 1.48 eV and dE/dP is −69.7 meV per GPa.", "The least direct gap changes by −28 meV when squeezed and by +27 meV when stretched, so its dE/d ln V is 1.39 eV and its dE/dP is −65.3 meV per GPa."]}, "run_times": {"this_property": ["r²SCAN+rVV10 relaxation in a fixed cell, 9 runs (22 atoms, 64 k-points): from 36 s (4 steps) to 2.8 min (6 steps) on 16 vCPUs, summing to 16 min.", "r²SCAN+rVV10 single point with band energies, 3 runs (22 atoms, 18 k-points): from 33 s (bands at 28 k-points) to 39 s (bands at 32 k-points) on 16 vCPUs (Intel Xeon), summing to 1.8 min.", "Together these used 4.7 vCPU-hours."]}}